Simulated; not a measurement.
{"formula": "CsAlS3", "space_group": "Cc", "property": "orbital make-up of the electronic states", "method": {"name": "r²SCAN+rVV10, with Löwdin's projections of the states", "program": "our DFT code", "known_error": "In our tests on 61 crystals, our DFT code and VASP agreed within 0.05 eV on a centre and 1 point on a share nine times in ten, but another choice of orbitals often changes a share by 10 to 60% of itself, and typically moves a centre by 0.1 eV, or by 0.3 for an early metal's d and 0.7 for a metal's p."}, "notes": ["Our DFT code projects the states on free atoms' orbitals, made orthogonal by Löwdin's method, and our own script averages over energy, so counts and shares are approximate.", "A shell's centre is the mean energy of the middle 80% of its filled states, over all its element's atoms, and its marks are the means around their 10% and 90% points. Its count includes its share of the bonds, so a formally empty shell has one too.", "Energies are from the valence-band top, and states are counted down to −17 eV. A shell may have gaps between its marks, so its centre is a mean and needn't be a level. Weight in a distant band can pull a mark far out, and the centre too.", "The shares of the highest filled and the lowest empty state are means over any states that are degenerate with them. Those within 0.3 eV can differ, since a flatter band nearby can outweigh that state.", "The rest of the states lies in shells that aren't named, such as most elements' outer s, or in no orbital, as between the atoms. Most metals' empty p shells aren't projected on, so their neighbours' counts and shares take in part of that weight.", "The empty d shell of Cs isn't projected on, so the other atoms' shares take in part of that weight.", "These states are calculated without spin–orbit coupling, which would split Cs 5p.", "The remaining notes are on the crystal's structure and ground state.", "The gap in r²SCAN+rVV10 is typically 20 to 30% too narrow, by our tests."], "values": {"filled_shells": {"Cs 5p": {"electrons_per_atom": 6.0, "centre_eV": -7.81, "lower_mark_eV": -7.9, "upper_mark_eV": -7.6}, "Al 3p": {"electrons_per_atom": 1.6, "centre_eV": null, "lower_mark_eV": null, "upper_mark_eV": -1.7}, "S 3p": {"electrons_per_atom": 4.7, "centre_eV": -2.5, "lower_mark_eV": -5.4, "upper_mark_eV": -0.5}}, "shares_within_0.3_eV_of_the_valence_band_top_percent": {"S 3p": 96, "Al 3p": 1, "the rest": 4}, "shares_within_0.3_eV_of_the_conduction_band_bottom_percent": {"S 3p": 72, "Al 3p": 4, "the rest": 24}, "shares_of_the_highest_filled_state_percent": {"S 3p": 97, "the rest": 2}, "shares_of_the_lowest_empty_state_percent": {"S 3p": 63, "Al 3p": 3, "the rest": 34}}, "structure": {"cell": {"a": 7.617, "b": 12.603, "c": 6.337, "beta": 109.69}, "sites": [["Cs", "4a", 0, 0.1644, 0], ["Al", "4a", 0.0463, 0.4806, 0.6166], ["S", "4a", 0.2164, 0.4251, 0.9582], ["S", "4a", 0.2917, 0.0772, 0.6167], ["S", "4a", 0.4395, 0.1655, 0.9058]], "relaxed_in": "r²SCAN+rVV10", "starting_structure": "a calculated one from the Alexandria database"}, "ground_state": {"method": "r²SCAN+rVV10", "program": "our DFT code", "energy_above_hull_meV_per_atom": 30, "magnetic_order": "none"}, "notes_on_the_results": {"notes": ["Part of Al 3p lies far down, among the s bands, which pull its lower mark down to −13.7 eV, and can pull its centre too, which comes out at −6.58 eV, so neither is given as a value.", "The highest energy at which Cs 5p holds most of the states is −7.67 eV, and the next band begins 2.05 eV above that.", "The remaining notes are on the crystal's structure and ground state.", "Another structure of this formula, one built by analogy with a form of CsGaS₃, in space group P2_1/c, lies 9 meV per atom below the crystal."]}, "run_times": {"this_property": ["Our DFT code, r²SCAN+rVV10 single point with density of states (10 atoms, 80 k-points, 810-point k-mesh for the density of states): 79 s on 16 vCPUs (Intel Xeon)."]}}